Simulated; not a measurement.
{"formula": "Nb6VAl", "space_group": "Pm-3", "property": "magnetic ground state among collinear orders", "method": {"name": "r²SCAN", "program": "dft", "known_error": "On metals of V to Ni other than oxides and halides in our tests, it told rightly whether a magnet has a net moment or is an antiferromagnet in 82 of 96, made strong magnets' net moments 14% too large on average, and gave moments to 13 of 22 that have no magnetic order. Its competing phases and elements may have used any of our builds. Put on one zero, their energies agreed within 0.13 meV per atom in nine of ten, but about one magnetic run in fifty ended in another state."}, "notes": ["The moments are spins alone, and a site's is that within a sphere whose radius is about 0.4 of its atom's shortest bond.", "Moments that are too large can reverse the polarisation's sign, as they do in iron.", "In our tests r²SCAN made most magnetic metals' net moments too large, a few by over half. A weak moment can be several times too large, and even a large one may not be real."], "caution": "Some of these results are doubtful; see the notes after them.", "structure": {"cell": {"a": 5.175}, "sites": [["Nb", "6f", 0.2454, 0, 0.5], ["V", "1a", 0, 0, 0], ["Al", "1b", 0.5, 0.5, 0.5]], "relaxed_in": "r²SCAN", "starting_structure": "a calculated one from the Alexandria database"}, "values": {"magnetic_order": "ferromagnetic", "kind_of_order_is_decided_in_this_method": false, "net_moment_μB_per_formula_unit": 1.24, "magnetisation_T": 0.1, "site_moments_μB": {"V": 1.22}, "spin_polarisation_at_fermi_level_percent": -20, "list_of_orders": [{"order": "parallel spins", "energy_meV_per_magnetic_atom": 0}, {"order": "spins opposed in 1/6 of the V–V pairs at 5.18 Å", "energy_meV_per_magnetic_atom": 6.1}, {"order": "spins opposed in 1/3 of the V–V pairs at 5.18 Å", "energy_meV_per_magnetic_atom": 13.8}, {"order": "spins opposed in 2/3 of the V–V pairs at 5.18 Å (0.9 μB on V)", "energy_meV_per_magnetic_atom": 35}, {"order": "spins opposed in all of the V–V pairs at 5.18 Å (0.7 μB on V)", "energy_meV_per_magnetic_atom": 42}]}, "ground_state": {"method": "r²SCAN", "program": "dft", "energy_above_hull_meV_per_atom": 24}, "notes_on_the_results": {"notes": ["By their coarse meshes of k-points, the list's energies can be several meV off.", "The polarisation is averaged over about 0.1 eV, and is negative since it favours the minority spin.", "The magnetic order is undecided, since the lowest states are too close to rank with confidence. One of them has opposed spins and no net moment, and the values are for another.", "This is the lowest state found from six collinear starts. The list's distances and energies, per V, are from rougher runs with fewer k-points, on the structure relaxed from parallel spins. With the two compared states relaxed and with the full k-points, the best other state lies 3.3 meV per V higher. The list leaves out the state without moments, which lies at +48."]}}